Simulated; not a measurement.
{"formula": "HfTaZn4", "space_group": "F-43m", "property": "Bader charges", "method": {"name": "r²SCAN, with Bader's analysis of the density", "program": "our DFT code", "known_error": "In our tests on over 100 crystals, our DFT code's and VASP's mean charges of an element differed by 0.01 e in the median, and by about 0.3 e at most, in perchlorates, where our DFT code's match a calculation with all the electrons."}, "notes": ["Sites are numbered by element in the order of the structure's list, and are given only where an element's atoms differ by 0.05 e or more.", "A range is over the atoms of one site, which the magnetic order or its distortion makes unlike.", "A Bader charge is not an oxidation state: in a salt it's usually smaller, and in an alloy it also counts how the atoms share the space.", "Our own script averages the atoms' charges, and gives any maximum of the density on a bond between two like atoms of a non-metal or metalloid to those atoms.", "Electrons between the atoms, as in an electride, count as an atom's unless the density has a maximum there.", "The values leave out spin–orbit coupling.", "The remaining notes are on the crystal's structure and ground state.", "The magnetic orders were compared without spin–orbit coupling, which is strong on Ta, and can change which is lowest.", "r²SCAN can give a metal moments that are too large, or that the real one lacks, and can choose the wrong order."], "caution": "The crystal's structure or ground state is in some doubt; see the notes after the results.", "values": {"mean_charges_e": {"Hf": 1.3, "Ta": 0.38, "Zn": -0.42}, "charges_of_unlike_sites_e": {"Zn": {"from": -0.47, "to": -0.4}}, "mean_basin_volumes_Å3": {"Hf": 15.2, "Ta": 19.1, "Zn": 14.4}}, "structure": {"cell": {"a": 7.164}, "sites": [["Hf", "4a", 0, 0, 0], ["Ta", "4c", 0.25, 0.25, 0.25], ["Zn", "16e", 0.6246, 0.6246, 0.6246]], "relaxed_in": "r²SCAN", "starting_structure": "a calculated one from the Alexandria database"}, "ground_state": {"method": "r²SCAN", "program": "our DFT code", "energy_above_hull_meV_per_atom": 30, "magnetic_order": "antiferromagnetic"}, "notes_on_the_results": {"notes": ["The remaining notes are on the crystal's structure and ground state.", "In its magnetic order, a distortion strains the crystal by up to 0.7% and shifts atoms by up to 0.02 Å, which is averaged out in the structure that is given."]}, "run_times": {"this_property": ["Our DFT code, r²SCAN single point with Bader charges (12 atoms, 512 k-points, spin-polarised): 52 s on 16 vCPUs (AMD EPYC)."]}}